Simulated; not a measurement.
{"formula": "Ag3(CO3)2", "space_group": "P-1", "property": "magnetic ordering temperature, exchange couplings and magnons", "method": {"name": "r²SCAN+rVV10 fit to collinear orders' energies, with a classical Monte Carlo", "program": "The DFT code and UppASD 6.0.2", "known_error": "Our tests had too few crystals with such spins to give its error."}, "notes": ["These values belong to the calculated collinear order, which may well not be the real one, and another order would have others.", "The couplings are from the energies of collinear orders, with the relaxed crystal held. 11 runs were made, in cells of up to 44 atoms. The k-meshes have 36 to 81 points.", "The Curie–Weiss temperature is much rougher than an ordering temperature, and can have the wrong sign where couplings compete.", "With the same couplings, quantum spins S would have mean-field and Curie–Weiss temperatures (S + 1)/S times as large as these classical ones.", "An element's sites are numbered as they come in the structure.", "The remaining notes are on the crystal's structure and ground state.", "r²SCAN+rVV10 can choose the wrong magnetic order, or give one to a crystal that really has none."], "caution": "Some of these results are doubtful; see the notes after them.", "structure": {"cell": {"a": 3.223, "b": 4.593, "c": 9.39, "alpha": 92.77, "beta": 92.88, "gamma": 91.78}, "sites": [["Ag", "1a", 0, 0, 0], ["Ag", "2i", 0.2348, 0.2025, 0.5798], ["C", "2i", 0.2039, 0.2629, 0.2465], ["O", "2i", 0.0063, 0.01, 0.2386], ["O", "2i", 0.293, 0.3714, 0.1301], ["O", "2i", 0.3039, 0.3918, 0.3683]], "relaxed_in": "r²SCAN+rVV10", "starting_structure": "a calculated one from the Alexandria database"}, "values": {"neel_temperature_K": null}, "ground_state": {"method": "r²SCAN+rVV10", "program": "dft", "energy_above_hull_meV_per_atom": 25, "magnetic_order": "antiferromagnetic"}, "notes_on_the_results": {"notes": ["The fit is too poor for any of the figures below to be given as a value. Such a misfit comes from couplings of more than two spins, from orbitals that are filled differently in different orders, or from longer couplings than could be fitted.", "They are fitted to E = −Σ J e·e over pairs of unit vectors, so a positive J favours parallel spins. There are 4 couplings, out to 9.4 Å, which take in those of longer bonds. Of the couplings, 2 are too small to tell from none, and taken as none. The fit has no separate term for 2 bonds within that reach. The fit misses the energies by 3.3 meV per spin, where those energies span 18 meV per spin. The spins are Ag1 1.0 μB, as their shares of the net moment when all are parallel. Divalent silver is like divalent copper, for which KCuF₃ came out over four times too warm, and it has hardly been tested here.", "The chief couplings in meV, each with the first atom's number of such neighbours and how their spins lie: Ag1–Ag1 −2.65 (2 at 5.53 Å, opposed), −5.23 (2 at 9.39 Å, opposed).", "All of one atom's couplings add up to: Ag1 +15.8 meV. In such a sum each counts as positive where it favours this order. In the model, parallel spins lie 16 meV per spin above this order, with the structure held.", "In the model this order is stable against every small turn, so no spiral, canting or other order lies lower.", "In a classical Monte Carlo (UppASD) it orders at 25 K, against 61 K in mean field. In one direction its order has next to no stiffness, since its layers or chains are hardly coupled or since couplings cancel, and a lone layer or chain of such spins never quite orders. So the Monte Carlo's figure is only an estimate: the temperature at which the order spreads across the finite sample that was simulated, or across one of its layers. Whether and where the real crystal orders would depend on its anisotropy and on quantum fluctuations, which are left out. The Curie–Weiss temperature is −61 K.", "Magnons, by UppASD's linear spin-wave theory without anisotropy: their band is 32 meV wide, and long waves travel at 37 km/s in the fastest direction. The long waves' speed in the slowest direction couldn't be settled. But the long waves depend too much on distant couplings for that to be given as a value.", "The remaining notes are on the crystal's structure and ground state.", "The crystal's relaxation began in space group C2/m with 11 atoms in the primitive cell, and didn't keep that symmetry.", "Against the structure on which the magnetic orders were first compared, the lowest one's relaxation strains the crystal by up to 24.7% and shifts atoms by up to 0.90 Å.", "In r²SCAN+rVV10, a gap as narrow as this crystal's is often half the real one, or less."]}, "run_times": {"this_property": ["r²SCAN+rVV10 single point, 11 runs (spin-polarised): from 14 s (22 atoms, 81 k-points) to 41 s (44 atoms, 36 k-points) on 16 vCPUs (AMD EPYC), summing to 5.1 min.", "UppASD, classical Heisenberg Monte Carlo temperature scan with the model's ground state and spin waves (2 spins and 4 couplings per cell, supercells of some thousands of spins): 33 s on 16 vCPUs (Intel Xeon).", "Together these used 90 vCPU-minutes."]}}